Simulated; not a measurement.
{"formula": "Sc6SnAs3P2", "space_group": "C2/m", "property": "plasma frequency and Fermi velocity", "method": {"name": "r²SCAN", "program": "The DFT code and BoltzTraP2 26.3.1", "known_error": "In our tests on 28 metals, its plasma frequencies missed the measured ones by 13% in the median and were mostly too high, most of all in the magnets Fe and FeSn, at 1.7 and 2.6 times the measured."}, "notes": ["BoltzTraP2 interpolated the bands from 262 irreducible k-points. The sums over the Fermi surface are at 300 K, without spin–orbit coupling. The plasma frequency is Drude's, unscreened. All electrons are taken to have one mean free path λ, which isn't calculated. Correlations that make electrons heavier are left out."], "structure": {"cell": {"a": 16.845, "b": 3.84, "c": 7.858, "beta": 102.16}, "sites": [["Sc", "4i", 0.1699, 0, 0.5812], ["Sc", "4i", 0.1754, 0, 0.0985], ["Sc", "4i", 0.4946, 0, 0.728], ["Sn", "2a", 0, 0, 0], ["As", "2c", 0, 0, 0.5], ["As", "4i", 0.337, 0, 0.1657], ["P", "4i", 0.3311, 0, 0.6617]], "relaxed_in": "r²SCAN", "starting_structure": "a calculated one from the Alexandria database"}, "values": {"plasma_frequency_eV": 2.87, "rms_fermi_velocity_1e5_m_per_s": 5.35, "resistivity_times_mean_free_path_1e-16_ohm_m2": 33.3, "lowest_plasma_frequency_eV": 2.22, "highest_plasma_frequency_eV": 3.39, "resistivity_times_mean_free_path_along_best_axis_1e-16_ohm_m2": 23.4, "resistivity_times_mean_free_path_along_worst_axis_1e-16_ohm_m2": 57.7}, "ground_state": {"method": "r²SCAN", "program": "dft", "energy_above_hull_meV_per_atom": 77, "magnetic_order": "none"}, "notes_on_the_results": {"notes": ["The plasma frequency is 3.39 eV along b, 2.89 at 9° from a and 2.22 at 9° from the normal to the ab plane, with a root mean square of 2.87. On their own k-mesh, these sums have 0.23 states per eV and atom at the Fermi level.", "The resistivity times λ is 23.4 × 10⁻¹⁶ Ω m² along b, 33.5 at 9° from a and 57.7 at 9° from the normal to the ab plane, with a harmonic mean of 33.3."]}, "run_times": {"this_property": ["r²SCAN single point with band energies, 3 runs (12 atoms, 200 k-points): from 8 s (bands at 82 k-points) to 18 s (bands at 320 k-points) on 16 vCPUs (AMD EPYC), summing to 37 s.", "BoltzTraP2, band interpolation and Boltzmann transport, 2 runs (12 atoms, 5 bands): 5 s (82 irreducible k-points) and 5 s (262 irreducible k-points) on 4 vCPUs (AMD EPYC).", "Together these used 11 vCPU-minutes."]}}